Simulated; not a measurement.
{"formula": "Tl2TeO3", "space_group": "P2_1/c", "property": "orbital make-up of the electronic states", "method": {"name": "r²SCAN+rVV10, with Löwdin's projections of the states", "program": "our DFT code", "known_error": "In our tests on 61 crystals, our DFT code and VASP agreed within 0.05 eV on a centre and 1 point on a share nine times in ten, but another choice of orbitals often changes a share by 10 to 60% of itself, and typically moves a centre by 0.1 eV, or by 0.3 for an early metal's d and 0.7 for a metal's p."}, "notes": ["Our DFT code projects the states on free atoms' orbitals, made orthogonal by Löwdin's method, and our own script averages over energy, so counts and shares are approximate.", "A shell's centre is the mean energy of the middle 80% of its filled states, over all its element's atoms, and its marks are the means around their 10% and 90% points. Its count includes its share of the bonds, so a formally empty shell has one too.", "What a shell has below the lowest energy that is counted, as in the 2s bands of N, O and F, is left out, so its count can be short.", "Energies are from the valence-band top, and states are counted down to −12 eV, or −17 for Tl 6s and Te 5s. A shell may have gaps between its marks, so its centre is a mean and needn't be a level. Weight in a distant band can pull a mark far out, and the centre too.", "The shares of the highest filled and the lowest empty state are means over any states that are degenerate with them. Those within 0.3 eV can differ, since a flatter band nearby can outweigh that state.", "The rest of the states lies in shells that aren't named, such as most elements' outer s, or in no orbital, as between the atoms.", "These states are calculated without spin–orbit coupling, which would split Te 5p and Tl 6p.", "The remaining notes are on the crystal's structure and ground state.", "The gap in r²SCAN+rVV10 is typically 20 to 30% too narrow, by our tests."], "structure": {"cell": {"a": 8.877, "b": 4.824, "c": 11.693, "beta": 109.48}, "sites": [["Tl", "4e", 0.0044, 0.2348, 0.3854], ["Tl", "4e", 0.3079, 0.2305, 0.1884], ["Te", "4e", 0.3339, 0.7494, 0.4291], ["O", "4e", 0.1142, 0.7006, 0.3424], ["O", "4e", 0.3312, 0.1384, 0.4265], ["O", "4e", 0.4078, 0.6956, 0.2976]], "relaxed_in": "r²SCAN+rVV10", "starting_structure": "a calculated one from the Materials Cloud three-dimensional crystals database, as copied in the data set Massive Atomic Diversity"}, "values": {"filled_shells": {"Tl 6s": {"electrons_per_atom": 1.7, "centre_eV": -3.24, "lower_mark_eV": -5.7, "upper_mark_eV": -0.3}, "Tl 6p": {"electrons_per_atom": 0.8, "centre_eV": -2.99, "lower_mark_eV": -6.0, "upper_mark_eV": -0.7}, "Te 5s": {"electrons_per_atom": 1.3, "centre_eV": -8.55, "lower_mark_eV": -10.3, "upper_mark_eV": -1.6}, "Te 5p": {"electrons_per_atom": 2.0, "centre_eV": -4.22, "lower_mark_eV": -6.1, "upper_mark_eV": -1.4}, "O 2p": {"electrons_per_atom": 4.9, "centre_eV": -2.66, "lower_mark_eV": -5.8, "upper_mark_eV": -0.7}}, "shares_within_0.3_eV_of_the_valence_band_top_percent": {"O 2p": 52, "Tl 6s": 36, "Tl 6p": 5, "Te 5p": 2, "Te 5s": 2, "the rest": 2}, "shares_within_0.3_eV_of_the_conduction_band_bottom_percent": {"Tl 6p": 46, "Te 5p": 22, "O 2p": 15, "Tl 6s": 2, "Te 5s": 1, "the rest": 14}, "shares_of_the_highest_filled_state_percent": {"O 2p": 49, "Tl 6s": 44, "Tl 6p": 4, "Te 5p": 1, "the rest": 2}, "shares_of_the_lowest_empty_state_percent": {"Tl 6p": 49, "Te 5p": 19, "O 2p": 15, "Te 5s": 2, "Tl 6s": 1, "the rest": 14}}, "ground_state": {"method": "r²SCAN+rVV10", "program": "our DFT code", "energy_above_hull_meV_per_atom": 0, "magnetic_order": "none"}, "run_times": {"this_property": ["Our DFT code, r²SCAN+rVV10 single point with density of states (24 atoms, 45 k-points, 420-point k-mesh for the density of states): 67 s on 16 vCPUs (AMD EPYC)."]}}